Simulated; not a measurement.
{"formula": "SrNiO3", "space_group": "P6_3mc", "property": "piezoelectric response", "method": {"name": "r²SCAN+U (U = 2.4 eV on Ni), from the Berry phases and stresses of strained cells, the Born charges and the vibrations at Γ, at 0 K", "program": "dft", "known_error": "In our tests of r²SCAN on three crystals like wurtzite, d₃₃ was 2 to 20% from the measured one, and a soft crystal's coefficients, or those whose electrons' and atoms' parts largely cancel, can be much further off."}, "notes": ["The coefficients are the independent ones of one domain, in Voigt's notation, with x along a and y in the plane of a and b. e is for a held strain, and d for a free crystal.", "The remaining notes are on the crystal's structure and ground state.", "In a compound of low-spin Fe, Co or Ni without moments, the gap in r²SCAN+U can be too wide as well as too narrow."], "caution": "The crystal's structure or ground state is in some doubt; see the notes after the results.", "structure": {"cell": {"a": 5.386, "c": 4.765}, "sites": [["Sr", "2b", "1/3", "2/3", 0], ["Ni", "2a", 0, 0, 0.1888], ["O", "6c", 0.1532, 0.8468, 0.4371]], "relaxed_in": "r²SCAN+U (U = 2.4 eV on Ni)", "starting_structure": "a calculated one from the Alexandria database"}, "values": {"largest_longitudinal_e_C_per_m2": null, "largest_longitudinal_d_pC_per_N": null, "largest_shear_d_pC_per_N": null, "size_of_hydrostatic_d_pC_per_N": null, "largest_longitudinal_g_mV_m_per_N": null, "largest_thickness_coupling_k2_percent": null, "largest_shear_thickness_coupling_k2_percent": null, "largest_clamped_film_e31f_C_per_m2": null, "largest_harvesting_figure_GPa": null, "e_C_per_m2": null, "d_pC_per_N": null}, "ground_state": {"method": "r²SCAN+U", "program": "dft", "energy_above_hull_meV_per_atom": 16, "magnetic_order": "none"}, "notes_on_the_results": {"notes": ["No reliable coefficients were found. With the atoms free, the lowest eigenvalue of the elastic constants, which counts a shear's constant twice, is −0.7 GPa. That rests on the vibration at 453 cm⁻¹, a small error in which would change it greatly, so the calculation can't tell whether the crystal is mechanically stable. The lowest eigenvalue belongs to the strain ε₄, with x along a and y in the plane of a and b. What the strained cells gave in r²SCAN+U follows. Those numbers are for a cell that is held in this shape, and don't count as results. Elastic constants, with the atoms free and no field: C₁₁ = 178, C₁₂ = 53.4, C₁₃ = 20.5, C₃₃ = 225 and C₄₄ = −0.4 GPa. Piezoelectric stress coefficients, with x along a and y in the plane of a and b: e₁₅ = 0.27, e₃₁ = 1.40 and e₃₃ = 3.98 C/m².", "The remaining notes are on the crystal's structure and ground state.", "The crystal lies 16 meV per atom above another structure of this formula, one from our own calculations in space group Pnma."]}, "run_times": {"this_property": ["r²SCAN+U DFPT Γ-point phonons, permittivity and Born charges with their ground state (10 atoms, 150 k-points, 6×6×6 k-mesh for the field's response in a reduced basis, 10×10×10 k-mesh for the sum of the electric susceptibility): 4.0 min on 16 vCPUs (AMD EPYC).", "r²SCAN+U single point with Berry-phase polarisation, 5 runs (10 atoms, 252 k-points): 26 to 57 s each on 4 vCPUs (AMD EPYC), summing to 3.2 min.", "Together these used 77 vCPU-minutes."]}}